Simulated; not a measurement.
{"fragment": "H", "formula": "H", "covered_by": "CO*, 12 in the cell, or 9.7 a nm²", "face": "tetragonal MoSi₂(112)", "about": "Part of a network of reactions for the thermal atomic layer deposition of MoSi2 on itself. The slab was cut from the crystal at rev-vdW-DF2's lattice (a = 3.215, c = 7.867 Å), and is 8.3 Å thick, with its lowest 57% of atoms held and Si outermost. In rev-vdW-DF2 it had the lowest surface energy of 19 endings of 9 low-index faces that aren't polar, each in its smallest cell, at chemical potentials midway between those of the film's equilibria with its two neighbouring solids. In rev-vdW-DF2's tests of this slab with Cl, CO and an adatom, a finer k-mesh than the energies' moved an energy of adsorption by up to 0.02 eV (1.8%), a wider cell (where the site was the same) by 0.03 eV (2.3%), and more held layers by 0.09 eV (7.4%), where the percentages are of those energies' mean size. Its outer atoms shift off their symmetric places, in patterns that lie within 0.02 eV a cell of one another. The film is taken to be this form of the crystal, though it may grow in another, or be amorphous.", "method": "Plane-wave PAW DFT in our DFT code. rev-vdW-DF2 made the structures and vibrations, from starts that learned potentials proposed, and r²SCAN+rVV10, optB88-vdW and RPBE are single points on those structures. optB88-vdW is close kin to rev-vdW-DF2, so their agreement shows little. RPBE has no dispersion, so it binds large fragments too weakly, to the slab and to each other. A star marks what is adsorbed. Energies are electronic, with no zero-point energy unless they say so. PET-MAD ran with D3 dispersion. The slab is Mo24Si60, with its lowest 48 atoms held, in a cell of 1.24 nm² by 25 Å, with a dipole correction. Its k-mesh is 2×2 shifted for structures and 3×3 for energies, which are extrapolated from a Gaussian smearing of 0.2 eV. Each energy had a search for lower electronic states. rev-vdW-DF2's also tested for a magnet, and the other methods have spin only where it found one. In a bond or a structure the slab's atoms are marked (s) and the layer's (l), and z is from the slab's highest atom under the layer alone. Atoms count as bonded within 1.22 times the sum of their covalent radii plus 0.1 Å, and hollows of different stacking aren't told apart. Wavenumbers are with the slab held still, so by the reduced mass the stretch of a bond to one of its atoms is too low, by up to about half where that atom is much the lighter. The layer is held still too, so the stretch of a heavy atom's bond to one of its light atoms can be several times too low. The layer's copies are spectators, and whatever the equation names is added to them. Every structure has that same count, which stay whole on the slab but are arranged anew, and its energy is taken against the layer alone, as its own search arranged it, which needn't be the lowest way. What is added can squeeze the spectators into the rest of a small cell, which can cost more than on a wide face at this coverage. Only a metal atom that is added, bare or in a complex, may bond to spectators, and not if one of its ligands is their like. Any other bond to one counts as another species, and so as another step. Whether such a layer would form, or last at a process's temperature, isn't tested here.", "the_layer_alone_in_rev-vdW-DF2": {"copies_by_their_bonds": {"C to 2 Si": 5, "C to 1 Mo": 3, "C to 1 Mo and 1 Si": 2, "C to 2 Si; O to 1 Si": 1, "C to 1 Si": 1}, "it_rebuilds_the_face": "It moves atoms of the slab by up to about 1.7 Å."}, "known_errors": ["Against 9 binding energies of H, O and small molecules on Ru, Rh and Ir, derived from measurements, the mean absolute error was 0.33 eV (29% of the mean size) in rev-vdW-DF2, 0.49 (43%) in r²SCAN+rVV10, 0.33 (29%) in optB88-vdW and 0.29 (25%) in RPBE. In rev-vdW-DF2, all of them were too strong. RPBE's error is mostly that of NH₃ and two alkanes, which it binds too weakly or not at all. In rev-vdW-DF2, 7 differences between them of over 0.2 eV (0.61 on average) were 25% off, and 100% had the right sign. So rev-vdW-DF2 missed our pass mark (0.2 eV and 25%, with differences under 50% off and 85% right in sign). Trends between faces are barely tested. No measured case had a halogen, a precursor or a large ligand, or was on Mo or a compound.", "That check is of clean faces. Among spectators only two values were checked, water's binding among O on Ru and CO's barrier to burning among O on Rh (with 0.44 of a layer, against the measured 0.5), and the mean absolute error was 0.18 eV (20% of the mean size) in rev-vdW-DF2, 0.33 (37%) in r²SCAN+rVV10, 0.18 (21%) in optB88-vdW and 0.27 (30%) in RPBE. These are too few for a pass.", "A lower arrangement may exist. A fragment that is no step's reactant has seldom had such a start.", "Of 161 random states and tops on covered faces, a search twice as long from another seed found one lower by over 0.1 eV for 29 (18%), by 1.12 eV at most, and only a higher one for 25. It found one for 1 of the 2 that had none.", "In 14 random cases with no spin in the narrower cells, VASP's r²SCAN+rVV10 gave the saddles' heights over their two ends within 0.008 eV of this program's on average (1.0% of their mean size), and 0.04 eV at worst."], "search": "The learned potential PET-MAD relaxed 124 starts, and then 64 changes to the lowest. Some were set aside, as two spectators came within bonding distance (17 starts); it bonded to a spectator (13 starts); one of the slab's atoms left its site (1 start). Another learned potential relaxed the lowest again. DFT relaxed 6 of the proposed structures.", "reaction": "0.5 H2(g) → H*", "its_energy_eV": {"clean": {"rev-vdW-DF2": -0.52, "r²SCAN+rVV10": -0.62, "optB88-vdW": -0.54, "RPBE": -0.47}}, "in_rev-vdW-DF2": {"bonded": "H to 1 Si", "bonded_on_the_clean_face": "H to 1 Si", "bonds_to_the_slab_Å": {"H1–Si(s)": [1.49]}, "bader_charge_e": -0.57, "work_function_eV": {"the_layer_alone": 6.05, "with_it": 6.13}, "wavenumbers_cm-1": "550 890 2116", "to_the_nearest_spectators_Å": ["H1–C(l) 2.53", "H1–C(l) 2.53", "H1–O(l) 2.71"]}, "notes_on_the_results": {"doubts": ["H*, with the layer, moves an atom of the slab by about 1.71 Å, so it doesn't simply lie on the face as that was cut."]}, "run_times": ["a search for a fragment's layers with the learned potential PET-MAD (128 atoms): 5,764 s on 16 vCPUs (AMD EPYC).", "anneals by molecular dynamics, and relaxations with a learned potential, and not DFT (108 atoms): 107 s on one shared H100.", "relaxations with a learned potential, and not DFT, 2 runs (108 to 109 atoms): 2 to 3 s each on one shared H100.", "rev-vdW-DF2 relaxation of a slab in our DFT code, 11 runs (108 to 109 atoms): 135 to 380 s each on 16 vCPUs (AMD EPYC, Intel Xeon).", "rev-vdW-DF2 single point on a slab in our DFT code, with a search for lower electronic states, 5 runs (108 to 109 atoms): 37 to 330 s each on 16 vCPUs (AMD EPYC, Intel Xeon).", "a search for a fragment's poses with the learned potential PET-MAD (85 atoms): 53 s on 16 vCPUs (AMD EPYC).", "a search for a fragment's poses among spectators with the learned potential PET-MAD (109 atoms): 640 s on 16 vCPUs (AMD EPYC).", "r²SCAN+rVV10 single point on a slab in our DFT code, with a search for lower electronic states, 3 runs (108 to 109 atoms): 113 to 297 s each on 16 vCPUs (AMD EPYC, Intel Xeon).", "optB88-vdW single point on a slab in our DFT code, with a search for lower electronic states, 3 runs (108 to 109 atoms): 38 to 78 s each on 16 vCPUs (AMD EPYC, Intel Xeon).", "RPBE single point on a slab in our DFT code, with a search for lower electronic states, 3 runs (108 to 109 atoms): 40 to 50 s each on 16 vCPUs (AMD EPYC).", "rev-vdW-DF2 force constants of an adsorbate by finite differences in our DFT code (109 atoms): 71 s on 16 vCPUs (AMD EPYC)."]}